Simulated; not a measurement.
{"formula": "Ca2Rh4SnGe3", "space_group": "P-4m2", "property": "plasma frequency and Fermi velocity", "method": {"name": "r²SCAN", "program": "The DFT code and BoltzTraP2 26.3.1", "known_error": "In our tests on 28 metals, its plasma frequencies missed the measured ones by 13% in the median and were mostly too high, most of all in the magnets Fe and FeSn, at 1.7 and 2.6 times the measured."}, "notes": ["BoltzTraP2 interpolated the bands from 276 irreducible k-points. The sums over the Fermi surface are at 300 K, without spin–orbit coupling. The plasma frequency is Drude's, unscreened. All electrons are taken to have one mean free path λ, which isn't calculated. Correlations that make electrons heavier are left out."], "structure": {"cell": {"a": 4.234, "c": 10.363}, "sites": [["Ca", "2g", 0, 0.5, 0.2412], ["Rh", "1a", 0, 0, 0], ["Rh", "1b", 0.5, 0.5, 0], ["Rh", "2g", 0, 0.5, 0.6426], ["Sn", "1c", 0.5, 0.5, 0.5], ["Ge", "1d", 0, 0, 0.5], ["Ge", "2g", 0, 0.5, 0.8783]], "relaxed_in": "r²SCAN", "starting_structure": "a calculated one from the Alexandria database"}, "values": {"plasma_frequency_eV": 3.66, "rms_fermi_velocity_1e5_m_per_s": 4.68, "resistivity_times_mean_free_path_1e-16_ohm_m2": 18.4, "lowest_plasma_frequency_eV": 2.36, "highest_plasma_frequency_eV": 4.16, "resistivity_times_mean_free_path_along_best_axis_1e-16_ohm_m2": 14.1, "resistivity_times_mean_free_path_along_worst_axis_1e-16_ohm_m2": 48.8}, "ground_state": {"method": "r²SCAN", "program": "dft", "energy_above_hull_meV_per_atom": 61, "magnetic_order": "none"}, "notes_on_the_results": {"notes": ["The plasma frequency is 4.16 eV in the ab plane and 2.36 along c, with a root mean square of 3.66. On their own k-mesh, these sums have 0.43 states per eV and atom at the Fermi level.", "The resistivity times λ is 14.1 × 10⁻¹⁶ Ω m² in the ab plane and 48.8 along c, with a harmonic mean of 18.4."]}, "run_times": {"this_property": ["r²SCAN single point with band energies (10 atoms, 256 k-points, bands at 50 k-points): 34 s on 4 vCPUs (AMD EPYC).", "r²SCAN single point with band energies, 4 runs (10 atoms, 256 k-points): from 12 s (bands at 276 k-points) to 32 s (bands at 320 k-points) on 16 vCPUs (AMD EPYC), summing to 90 s.", "BoltzTraP2, band interpolation and Boltzmann transport, 3 runs (10 atoms, 9 bands): from 5 s (50 irreducible k-points) to 6 s (276 irreducible k-points) on 4 vCPUs (AMD EPYC), summing to 16 s.", "Together these used 27 vCPU-minutes."]}}